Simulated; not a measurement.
{"formula": "NdVO3", "space_group": "P-1", "property": "refractive index and optical absorption", "method": {"name": "r²SCAN+U by independent particles, moved to HSE06's gap, without excitons, local fields, phonons or spin–orbit coupling", "program": "our DFT code", "known_error": "We have no test on magnets or with 4f electrons held in the core, and in our tests on 54 other crystals with direct gaps over 1.2 eV, it missed the refractive index measured below the gap by 3% on average."}, "notes": ["The onsets share the error of HSE06's gap. In our tests on seven magnetic oxides of Ti or V, HSE06's gap was 0.9 to 2.2 eV wider than the measured one.", "The remaining notes are on the crystal's structure and ground state.", "Nd is calculated as trivalent, with its 4f electrons held in the core, so their moment and levels are left out. Its PAW file is pslibrary's, regenerated with an added f projector that was set by agreement with VASP.", "In our tests on oxides, the gap in r²SCAN with a U missed measured ones by 0.5 eV on average, and was about as often too wide as too narrow.", "r²SCAN+U can choose the wrong magnetic order, or give one to a crystal that really has none.", "With a U, an order of the d orbitals can distort a crystal far more than it really does."], "caution": "Some of these results are doubtful; see the notes after them.", "values": {"refractive_index_at_long_wavelengths": 2.21, "electronic_permittivity": 4.89, "refractive_index_at_589_nm": 2.32, "refractive_index_at_589_nm_by_polarisation": {"at 32° from c": 2.18, "at 52° from a": 2.22, "at 44° from b": 2.54}, "birefringence_at_long_wavelengths": 0.219, "birefringence_at_589_nm": 0.364, "abbe_number": 9.5, "onset_of_direct_absorption_at_1_per_μm_eV": 2.87, "onset_above_band_gap_eV": 0.09, "onset_of_direct_absorption_at_10_per_μm_eV": 2.98, "direct_absorption_at_589_nm_per_μm": 0, "efficiency_of_an_ideal_solar_cell_0.5_μm_thick_by_direct_absorption_percent": 5.1}, "structure": {"cell": {"a": 5.445, "b": 5.587, "c": 7.827, "alpha": 89.75, "beta": 89.77, "gamma": 88.69}, "sites": [["Nd", "2i", 0.0072, 0.5504, 0.2501], ["Nd", "2i", 0.484, 0.0532, 0.2497], ["V", "1a", 0, 0, 0], ["V", "1b", 0, 0, 0.5], ["V", "1e", 0.5, 0.5, 0], ["V", "1h", 0.5, 0.5, 0.5], ["O", "2i", 0.0886, 0.023, 0.7545], ["O", "2i", 0.2009, 0.2878, 0.4537], ["O", "2i", 0.2104, 0.2978, 0.046], ["O", "2i", 0.2936, 0.792, 0.4543], ["O", "2i", 0.2941, 0.793, 0.0449], ["O", "2i", 0.4145, 0.5246, 0.7453]], "relaxed_in": "r²SCAN+U (U = 1 eV on V)", "starting_structure": "a calculated one from the Materials Project"}, "ground_state": {"method": "r²SCAN+U", "program": "our DFT code", "energy_above_hull_meV_per_atom": 0, "magnetic_order_without_4f_moments": "antiferromagnetic"}, "notes_on_the_results": {"notes": ["Every transition is moved up by 1.41 eV, which makes the least direct gap 2.79 eV, as in HSE06. That is also its band gap.", "The transition across r²SCAN+U's least direct gap is forbidden or nearly so: its Kane energy 2|p|²/m is under 0.01 eV. No transition at that point up to 3.0 eV higher has a mean Kane energy of 1 eV.", "Some polarisation reaches 1 per μm at 2.84 eV, and at 2.95 eV all of them do, a spread of 0.10 eV. The first polarisation lies at 34° from b and the last at 30° from c, 88° apart.", "Up to 10 eV, the mean ε₂, smoothed, has peaks of 4.6 at 3.1 eV, 1.2 at 4.3 eV and 2.5 at 5.7 eV.", "Sunlight (AM1.5G) offers 3.2 mA/cm² above the band gap of 2.79 eV, of which a film 500 nm thick on a mirror, with no reflection at its front, absorbs 2.2. With only the radiative loss of a perfect absorber with that gap, a film's efficiency would be 5.1%. That is as uncertain as the absorption near the edge.", "The shift exceeds the gap that it corrects, so the strength of the absorption near the edge is uncertain. Where that absorption is strong, the index is uncertain too, even at long wavelengths. In a magnet one shift for all transitions is crude, and those within an ion's own shell, which colour many such crystals, are missing. The 4f electrons of Nd are held in the core, so every transition from or to them is missing, and the real crystal can absorb light below these onsets.", "The remaining notes are on the crystal's structure and ground state.", "The crystal's structure is within 0.1 Å of space group P2_1/m.", "The crystal's relaxation began in space group Pnma with 20 atoms in the primitive cell, and didn't keep that symmetry.", "Against the structure on which the magnetic orders were first compared, the lowest one's relaxation strains the crystal by up to 2.0% and shifts atoms by up to 0.05 Å."]}, "run_times": {"this_property": ["Our DFT code, HSE06 single point with band energies (40 atoms, 16 k-points, bands at 1 k-point, spin-polarised): 21 min on 32 vCPUs (AMD EPYC).", "Our DFT code, r²SCAN+U single point with independent-particle optics, 2 runs (40 atoms, 90 k-points, spin-polarised): 2.7 min (1 k-point for the optics, 130 empty bands) and 1.7 h (188 empty bands) on 16 vCPUs (AMD EPYC).", "Together these used 39 vCPU-hours."]}}